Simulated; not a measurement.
{"formula": "CsYBeSe3", "space_group": "Cmcm", "property": "Bader charges", "method": {"name": "r²SCAN+rVV10, with Bader's analysis of the density", "program": "our DFT code", "known_error": "In our tests on over 100 crystals, our DFT code's and VASP's mean charges of an element differed by 0.01 e in the median, and by about 0.3 e at most, in perchlorates, where our DFT code's match a calculation with all the electrons."}, "notes": ["A Bader charge is not an oxidation state: in a salt it's usually smaller, and in an alloy it also counts how the atoms share the space.", "Our own script averages the atoms' charges, and gives any maximum of the density on a bond between two like atoms of a non-metal or metalloid to those atoms.", "The remaining notes are on the crystal's structure and ground state.", "The gap in r²SCAN+rVV10 is typically 20 to 30% too narrow, by our tests."], "values": {"mean_charges_e": {"Cs": 0.81, "Y": 1.96, "Be": 1.62, "Se": -1.46}, "mean_basin_volumes_Å3": {"Cs": 37.5, "Y": 14.7, "Be": 2.7, "Se": 38.9}}, "structure": {"cell": {"a": 4.027, "b": 15.787, "c": 10.791}, "sites": [["Cs", "4c", 0, 0.2633, 0.25], ["Y", "4a", 0, 0, 0], ["Be", "4c", 0, 0.5421, 0.25], ["Se", "4c", 0, 0.9526, 0.25], ["Se", "8f", 0, 0.3839, 0.5743]], "relaxed_in": "r²SCAN+rVV10", "starting_structure": "a calculated one, made by putting other elements into a structure from the Materials Project or the Crystallography Open Database and relaxing it with the learned potential PET-OMat"}, "ground_state": {"method": "r²SCAN+rVV10", "program": "our DFT code", "energy_above_hull_meV_per_atom": 18, "magnetic_order": "none"}, "run_times": {"this_property": ["Our DFT code, r²SCAN+rVV10 single point with Bader charges (12 atoms, 120 k-points): 25 s on 4 vCPUs (AMD EPYC)."]}}